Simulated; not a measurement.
{"formula": "Sn(SeO3)2", "space_group": "P2_1/c", "property": "point defect", "of": {"defect": "F on O's site", "site": ["O", "4e", 0.2782, 0.1567, 0.1984]}, "method": {"name": "r²SCAN supercell at one k-point, searched from several starting structures in PBEsol, corrected for its size, and set against HSE06's band edges", "program": "VASP 6.6.1, with our DFT code for the band edges and the permittivity, and pydefect 0.10.1 for the correction", "known_error": "Twenty donors' levels were 0.15 eV from measured ones on average, but the seven deeper than 0.1 eV were 0.4 off and the worst 1.4; formation energies were 0.5 eV off for Schottky and Frenkel pairs, nearly all in halides, and a like calculation of neutral oxygen vacancies was 0.8 eV off."}, "notes": ["The remaining notes are on the crystal's structure and ground state.", "The gap in r²SCAN is typically 20 to 30% too narrow, by our tests."], "caution": "Some of these results are doubtful; see the notes after them.", "structure": {"cell": {"a": 4.811, "b": 8.594, "c": 7.036, "beta": 111.43}, "sites": [["Sn", "2a", 0, 0, 0], ["Se", "4e", 0.3616, 0.1509, 0.6883], ["O", "4e", 0.0827, 0.0646, 0.7433], ["O", "4e", 0.2782, 0.1567, 0.1984], ["O", "4e", 0.3493, 0.6538, 0.5794]], "relaxed_in": "r²SCAN", "starting_structure": "a calculated one from the Materials Project"}, "values": {"host_band_gap_eV": 4.95, "stable_charges": [1, 0, -1], "transition_levels": [{"charges": "+1/0", "above_valence_band_eV": 2.46, "below_conduction_band_eV": 2.49}, {"charges": "0/-1", "above_valence_band_eV": 3.67, "below_conduction_band_eV": 1.28}], "formation_energy_with_fermi_level_at_valence_band_top_eV": {"+1": -1.58, "0": 0.89, "-1": 4.56}, "formation_energy_with_fermi_level_in_mid_gap_eV": 0.89, "growth_for_these_energies": {"favours_the_defect": "most", "chemical_potentials_from_elements_at_0_K_eV": {"F": -2.37, "O": -1.1}, "in_equilibrium_with": ["O₂ gas at 1000 K and 1 bar", "elemental Se", "solid SnF₄ from the Materials Project"]}, "unpaired_electrons": {"+1": 0, "0": 1, "-1": 0}, "capture_of_a_carrier": {"charge_before": 1, "captures": "electron", "zero_phonon_line_eV": 2.49, "relaxation_energy_eV": 1.71, "mean_phonon_energy_meV": 48, "huang_rhys_factor": 35.5, "classical_barrier_to_nonradiative_capture_eV": 0.09, "emission_peak_if_radiative_eV": null, "emission_width_at_300_K_eV": null}}, "ground_state": {"method": "r²SCAN", "program": "our DFT code", "energy_above_hull_meV_per_atom": 0, "magnetic_order": "none"}, "notes_on_the_results": {"notes": ["Charges from +1 to −1 were calculated, in a supercell of 54 atoms whose images lie 9.6 Å apart. There, at one mean-value k-point, away from Γ, VASP relaxed 13 defect structures with PBEsol, and then, with r²SCAN, the best at each charge that the defect held. A relaxation stops, often at its first step in the second functional, once it is predicted to gain under 4 meV more in the first or 8 meV in the second, and that gain is counted. One that runs out of steps may have up to 50 meV left. The size correction (after Kumagai and Oba) uses a static permittivity of 5.3 to 12.5 by axis. Of three sites it is on the one that is lowest at a charge of +1, by 0.00 and 0.18 eV in PBEsol. Its other charges were started only there, and on another site its levels may differ.", "Aligned by the mean electrostatic potential, HSE06's valence-band top lies 0.61 eV below r²SCAN's, and its conduction-band bottom 0.33 eV above r²SCAN's, whose gap is 4.01 eV with the supercell's settings. These values leave out spin–orbit coupling, which hardly changes the ground state's gap. Unless it is said below, a deep level stays put while those edges move, so its depth changes by that edge's shift.", "At a charge of +1, it has 1 Se at 1.99 Å and 1 Sn at 2.11 Å, where O had 1 Se at 1.71 Å and 1 Sn at 2.05 Å, and lies 0.3 Å off the site. At a charge of 0, with one unpaired electron and 61% of the atoms' spin on one Se, it has 1 Sn at 1.97 Å, where O had 1 Se at 1.71 Å and 1 Sn at 2.05 Å (of which 1 Se is now 2.56 Å away), and lies 0.3 Å off the site. At a charge of −1, it has 1 Sn at 1.96 Å, where O had 1 Se at 1.71 Å and 1 Sn at 2.05 Å (of which 1 Se is now 2.82 Å away), and lies 0.5 Å off the site, and one Se atom has moved 0.7 Å away from the defect's site.", "At a charge of +1 the defect can capture an electron from the conduction-band bottom, which frees 2.49 eV. The atoms then move, by 6.2 amu^½ Å in mass-weighted distance, and give 1.71 eV to phonons, so the emission peaks at 0.78 eV. Of that relaxation, 0.32 eV is the correction for the cell's size, mostly for the ions' polarisation beyond it. The motion and its forces are only those within the cell. By the forces that set off that motion, the phonons' mean energy is 48 meV, and so the Huang–Rhys factor is 36. That makes the band 0.67 eV wide at half its height in the cold, and 0.79 eV at 300 K. The two states' parabolas cross 0.09 eV up, which is the classical barrier to capture without light. Any error in HSE06's gap passes into these energies. Stiff modes rule the phonons' mean energy, so the Huang–Rhys factor is a lower bound. By these energies so much of what the capture frees goes to phonons that it would hardly give light, so its peak and width are only for information. The electron is taken from its band's edge, though by this method it first traps itself in this crystal, by 0.60 eV, which would lower the zero-phonon line by as much. In our tests in GaN, this method's emission peaks were 0.15 to 0.9 eV too low.", "F₂ and O₂ are taken as no richer than at 1000 K and 1 bar, and all else is at 0 K. With the Fermi level less than 1.58 eV above the valence-band top, or less than 0.39 eV below the conduction-band bottom, its energy is below zero, so it would form until it had pushed the Fermi level back. The supercell's shape and volume were held, and the strain around this F reaches its images, so the formation energies may be too high or too low.", "Only the nearest neighbours are listed, so longer bonds may be left out. HSE06 often makes so wide a gap too narrow, by a few tenths of an eV or, in the widest, by over 2 eV, so levels may lie further from one edge or both than is given, and one just inside the true gap may be missed. The edges' error also passes into the formation energies of charged states, and of those with a shallow or localised carrier.", "Another form of this crystal is 3 meV per atom lower, so this one may be unstable to a distortion that this supercell can't hold."]}, "run_times": {"this_property": ["Our DFT code, r²SCAN single point (18 atoms, 40 k-points): 13 s on 4 vCPUs (AMD EPYC).", "Our DFT code, HSE06 single point with band energies (18 atoms, 24 k-points, bands at 2 k-points): 61 s on 16 vCPUs (AMD EPYC).", "Our DFT code, r²SCAN single point with band energies (18 atoms, 72 k-points, bands at 4 k-points): 25 s on 4 vCPUs (AMD EPYC).", "Our DFT code, r²SCAN DFPT Γ-point phonons, permittivity and Born charges with their ground state (18 atoms, 40 k-points, further k-points of its own for the field's response): 45 s on 16 vCPUs (AMD EPYC).", "pydefect, finite-size charge corrections, 13 runs: 2 s each on 4 vCPUs (Intel Xeon), summing to 26 s.", "Its runs, timed or not, include those on the perfect crystal, and any on an element, but not those behind its hull of competing phases."]}}